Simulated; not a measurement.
{"formula": "CaYMg17", "space_group": "R3m", "property": "electric field gradients and quadrupole couplings", "method": {"name": "r²SCAN", "program": "dft", "known_error": "In our tests on 74 crystals, 83 quadrupole couplings of various elements lay typically 10% from the measured ones, and within 25% four times in five, though small ones can be far off."}, "notes": ["The gradients are for atoms at rest. Vzz is the tensor's principal value of largest size. A coupling is the size of eQVzz/h, for the isotope's tabulated quadrupole moment Q (Stone, IAEA, INDC(NDS)-0833, 2021). A site's number counts its element's sites in the structure's order."], "caution": "Some of these results are doubtful; see the notes after them.", "structure": {"cell": {"a": 10.276, "c": 15.201}, "sites": [["Ca", "3a", 0, 0, 0.0005], ["Y", "3a", 0, 0, 0.334], ["Mg", "3a", 0, 0, 0.5645], ["Mg", "3a", 0, 0, 0.7635], ["Mg", "9b", 0.1655, 0.8345, 0.1507], ["Mg", "9b", 0.1656, 0.8344, 0.4972], ["Mg", "9b", 0.1719, 0.8281, 0.846], ["Mg", "18c", 0.0315, 0.3633, 0.3314]], "relaxed_in": "r²SCAN", "starting_structure": "a calculated one from the Alexandria database"}, "values": {"sites": {"Ca": {"Vzz_1e21_V_per_m2": 0.33, "asymmetry": 0.0, "isotope": "43Ca", "quadrupole_coupling_size_MHz": 0.33, "highest_NQR_line_MHz": 0.071}, "Y": {"Vzz_1e21_V_per_m2": 0.91, "asymmetry": 0.0}, "Mg1": {"Vzz_1e21_V_per_m2": -0.19, "asymmetry": 0.0, "Vzz_axis": "along c (towards a neighbouring Mg)", "isotope": "25Mg", "quadrupole_coupling_size_MHz": 0.897, "highest_NQR_line_MHz": 0.269}, "Mg2": {"Vzz_1e21_V_per_m2": 0.13, "asymmetry": 0.0, "Vzz_axis": "along c (towards a neighbouring Mg)", "isotope": "25Mg", "quadrupole_coupling_size_MHz": 0.613, "highest_NQR_line_MHz": 0.184}, "Mg3": {"Vzz_1e21_V_per_m2": -0.66, "asymmetry": 0.71, "Vzz_axis": "at right angles to c", "isotope": "25Mg", "quadrupole_coupling_size_MHz": 3.17, "highest_NQR_line_MHz": 0.881}, "Mg4": {"Vzz_1e21_V_per_m2": 0.32, "asymmetry": 0.26, "Vzz_axis": "towards a neighbouring Mg", "isotope": "25Mg", "quadrupole_coupling_size_MHz": 1.55, "highest_NQR_line_MHz": 0.46}, "Mg5": {"Vzz_1e21_V_per_m2": -0.75, "asymmetry": 0.68, "Vzz_axis": "at right angles to c", "isotope": "25Mg", "quadrupole_coupling_size_MHz": 3.62, "highest_NQR_line_MHz": 1.01}, "Mg6": {"Vzz_1e21_V_per_m2": 0.66, "asymmetry": 0.54, "Vzz_axis": "at right angles to c", "isotope": "25Mg", "quadrupole_coupling_size_MHz": 3.16, "highest_NQR_line_MHz": 0.903}}}, "ground_state": {"method": "r²SCAN", "program": "dft", "energy_above_hull_meV_per_atom": 14, "magnetic_order": "none"}, "notes_on_the_results": {"notes": ["At Mg2, a coarser mesh of k-points changes the gradient by 9%.", "At Mg4, a coarser mesh of k-points changes the gradient by 6%.", "At Ca and Y, a coarser mesh of k-points may change the gradient by up to a quarter, or by 0.04 × 10²¹ V/m² where it is small."]}, "run_times": {"this_property": ["r²SCAN single point with electric field gradients, 2 runs (19 atoms): 17 s (500 k-points) and 17 s (200 k-points) on 16 vCPUs (AMD EPYC)."]}}